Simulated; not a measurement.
{"formula": "La4Pt3Zn", "space_group": "Pmm2", "property": "relaxed structure and formation energy", "method": {"name": "r²SCAN", "program": "our DFT code", "known_error": "On alloys and other crystals with few anions or none in our tests, it missed measured formation enthalpies by 0.05 eV per atom and volumes by 1.5% on average. Its competing phases and elements may have used any of our builds. Put on one zero, their energies agreed within 0.13 meV per atom in nine of ten, but about one magnetic run in fifty ended in another state."}, "notes": ["A learned potential took the relaxation's first steps, and DFT finished it. No distortion of lower symmetry was looked for, except any that an order of spins or orbitals brings, so the crystal may be unstable against one.", "The values with spin–orbit coupling rest on a further run, with no atom moved. All the others leave it out. In our tests on six compounds, our DFT code and VASP differed by 0.01 eV per atom on average in the coupling's effect on the formation energy.", "The hull is built from a list of measured and predicted phases of these elements, in the same method. Most of those were relaxed by a learned potential and then loosely by DFT, which in a few left the potential's cell as it was.", "In our tests the cohesive energies of 22 transition metals missed by 0.4 eV per atom on average, and a compound carries its elements' errors in proportion.", "The states at the Fermi level are averaged over about 0.1 eV.", "A label such as La1 counts that element's sites, in the structure's order.", "The formation energy is relative to double hcp La, fcc Pt and hcp Zn.", "Our list of phases has no other structure of this formula, so none was compared."], "structure": {"cell": {"a": 4.015, "b": 4.556, "c": 11.306}, "sites": [["La", "1a", 0, 0, 0], ["La", "1b", 0, 0.5, 0.2817], ["La", "1c", 0.5, 0, 0.5039], ["La", "1d", 0.5, 0.5, 0.766], ["Pt", "1a", 0, 0, 0.7298], ["Pt", "1b", 0, 0.5, 0.5456], ["Pt", "1c", 0.5, 0, 0.2104], ["Zn", "1d", 0.5, 0.5, 0.0678]], "relaxed_in": "r²SCAN", "before_relaxation": {"source": "a calculated one from the Alexandria database", "space_group": "Pmm2", "cell": {"a": 4.008, "b": 4.583, "c": 11.329}, "sites": [["La", "1a", 0, 0, 0], ["La", "1b", 0, 0.5, 0.2819], ["La", "1c", 0.5, 0, 0.504], ["La", "1d", 0.5, 0.5, 0.7666], ["Pt", "1a", 0, 0, 0.7306], ["Pt", "1b", 0, 0.5, 0.5453], ["Pt", "1c", 0.5, 0, 0.2126], ["Zn", "1d", 0.5, 0.5, 0.0657]]}}, "values": {"formation_energy_eV_per_atom": -1.03, "energy_above_hull_meV_per_atom": 15, "cohesive_energy_eV_per_atom": 5.31, "band_gap_eV": 0.0, "states_at_fermi_level_per_eV_per_atom": 0.8, "unenhanced_sommerfeld_coefficient_mJ_per_K2_per_mol_of_atoms": 1.89, "density_g_per_cm3": 9.68, "volume_Å3_per_atom": 25.85, "magnetic_order": "none", "formation_energy_with_spin_orbit_eV_per_atom": -1.008, "band_gap_with_spin_orbit_eV": 0.0, "states_at_fermi_level_with_spin_orbit_per_eV_per_atom": 0.76, "dimensions_of_bonding": 3, "is_polar": true, "nearest_neighbours_Å": {"Pt–Zn": 2.79, "La–Pt": 2.98}, "neighbours": {"La1": "3 Pt (1 at 3.06 and 2 at 3.11 Å), 4 Zn at 3.13 Å and 8 La (2 at 3.92, 2 at 4.02 and 4 at 4.03 Å)", "La2": "5 Pt (1 at 2.98 and 4 at 3.14 Å), 2 Zn at 3.14 Å and 8 La (2 at 3.92, 4 at 3.94 and 2 at 4.02 Å)", "La3": "7 Pt (4 at 3.07, 2 at 3.25 and 1 at 3.32 Å) and 8 La (2 at 3.74, 4 at 3.94 and 2 at 4.02 Å)", "La4": "6 Pt (4 at 3.06 and 2 at 3.20 Å), 1 Zn at 3.41 Å and 8 La (2 at 3.74, 2 at 4.02 and 4 at 4.03 Å)", "Pt1 and Pt2": "7 La at 2.98 to 3.25 Å and 2 Pt at 3.09 Å", "Pt3": "2 Zn at 2.79 Å (109° apart) and 7 La (2 at 3.11, 4 at 3.14 and 1 at 3.32 Å)", "Zn": "2 Pt at 2.79 Å (109° apart) and 7 La (4 at 3.13, 2 at 3.14 and 1 at 3.41 Å)"}, "lowest_mixture_of_other_formulas": [{"formula": "La4Pt3", "space_group": "R-3c", "share_of_atoms": 0.438, "formation_energy_eV_per_atom": -1.126, "structure_is_from": "Alexandria"}, {"formula": "LaPt", "space_group": "Cmcm", "share_of_atoms": 0.375, "formation_energy_eV_per_atom": -1.273, "structure_is_from": "the Materials Project"}, {"formula": "LaZn2", "space_group": "Imma", "share_of_atoms": 0.188, "formation_energy_eV_per_atom": -0.4, "structure_is_from": "the Materials Project"}], "energy_above_that_mixture_meV_per_atom": 15}, "notes_on_the_results": {"notes": ["The relaxed crystal is itself among the listed phases, one from Alexandria.", "No lower state came from starting with parallel or opposed spins."]}, "run_times": {"relaxation_and_ground_state": ["The learned potential PET-MAD, first guess at the structure, which DFT may not use (8 atoms): 17 s on 4 vCPUs (AMD EPYC).", "Our DFT code, r²SCAN single point, 22 runs (8 atoms): from 14 s (180 k-points, light settings) to 56 s (180 k-points, spin-polarised, light settings) on 4 vCPUs (AMD EPYC), summing to 14 min.", "Our DFT code, r²SCAN relaxation, 2 runs (8 atoms): 14 s (192 k-points, 5 steps) and 29 s (432 k-points, 6 steps) on 16 vCPUs (AMD EPYC).", "Our DFT code, r²SCAN single point with band energies (8 atoms, 240 k-points, bands at 186 k-points): 18 s on 16 vCPUs (AMD EPYC).", "Our DFT code, r²SCAN single point with density of states (8 atoms, 147 k-points, 1,176-point k-mesh for the density of states): 11 s on 16 vCPUs (AMD EPYC).", "Our DFT code, r²SCAN+SOC single point with density of states (8 atoms, 147 k-points, 1,176-point k-mesh for the density of states): 70 s on 16 vCPUs (AMD EPYC).", "Together these used 96 vCPU-minutes."]}}